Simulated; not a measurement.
{"series": "Wet etching of SiH₂(OH)–SnH₃, with 3 further water molecules", "what_changes": "the etchant", "about": "These values are gathered from the members' own records, and the series may have further members that aren't given here. A pair of members is compared in the methods that have both. The methods disagree on it if two put it in opposite orders, each by more than any stated margin, and it's otherwise too close to tell if one is within that margin. Signs are counted likewise. A percentage is null where the mean size is within the margin. Agreement between methods doesn't show that they're right.", "quantities": [{"quantity": "the free-energy barrier at 25 °C, in kJ/mol, as the largest rise from the separate reactants, their complex or an intermediate", "methods_and_checks": ["Each cluster is a free molecule, whose name gives the bond that breaks after a dash, or as atoms 1 and 2 of its SMILES, and one step's rate isn't a film's etch rate. The functionals' values are def2-TZVPD single points by PySCF 2.15.1, in SMD water unless another continuum is named, on B3LYP-D4's structures, which a learned potential proposed, and with B3LYP-D4's vibrations. Any CCSD(T) is Psi4 1.11's DLPNO, with MP2's correction to the basis limit and ωB97M-V's solvation. The separate reactants are the cluster alone, and the etchant with its waters, each at 1 mol/L but for water, which is pure. Every method's barrier is along the path whose top is the lowest found by ωB97M-V, though it may start from a minimum beside that path, and every method's highest free energy is on that same path, which needn't be the lowest by the other methods. These calculations missed their check against measurements. ωB97M-V's barriers are 13 kJ/mol (17%) off on average for molecules in water, and order 49 of 53 clearly different pairs rightly, but its differences are about as far off as the measured ones are large. Against films' etch rates it's 27 kJ/mol (30%) off for Si, Ge and their compounds, and 44 (54%) too low for metals' oxides. It orders only 24 of 35 clear pairs of films rightly, and wrongly makes nitride faster than silica in dilute HF, and Ge slower than Si in H₂O₂.", {"for": ["OH⁻"], "about": "Water's own path also runs in such a bath, so a barrier above water's doesn't mean that this etchant slows the step."}, {"for": ["H₂O₂, as an oxidant", "peracetic acid, as an oxidant"], "about": "In our oxidations by peroxides, ωB97M-V is on average 14 kJ/mol (about 12% of the barrier) above CCSD(T) at 100 highest saddles whose O–O is over 1.7 Å, by up to 49, but on average level with it at 292 shorter ones. So a barrier with a long O–O is probably too high, and its choice between two mechanisms with unlike O–O lengths is unreliable."}, {"for": ["H₂O₂, as an oxidant", "peracetic acid, as an oxidant"], "about": "The products' complex is the lowest oxidised form that was found, which may lie further steps beyond the last saddle."}], "members": [{"member": "water", "note": "Direct.", "ωB97M-V": 56.0, "PBE0-D3(BJ)": 55.8, "r²SCAN-D4": 43.6, "LC-ωPBE-D3(BJ)": 74.9, "CCSD(T)": 65.3, "ωB97M-V in C-PCM": 59.0}, {"member": "OH⁻", "note": "Associative.", "ωB97M-V": 52.9, "PBE0-D3(BJ)": 58.0, "r²SCAN-D4": 55.5, "LC-ωPBE-D3(BJ)": 55.0, "CCSD(T)": 59.8, "ωB97M-V in C-PCM": 49.1}, {"member": "HF", "note": "Associative.", "ωB97M-V": 55.9, "PBE0-D3(BJ)": 56.5, "r²SCAN-D4": 50.1, "LC-ωPBE-D3(BJ)": 57.1, "CCSD(T)": 71.0, "ωB97M-V in C-PCM": 67.8}, {"member": "F⁻", "note": "Associative. Its record lists a doubt.", "ωB97M-V": 35.0, "PBE0-D3(BJ)": 40.1, "r²SCAN-D4": 34.4, "LC-ωPBE-D3(BJ)": 42.2, "CCSD(T)": 41.8, "ωB97M-V in C-PCM": 28.9}, {"member": "HF₂⁻", "note": "Associative. Its record lists a doubt.", "ωB97M-V": 51.4, "PBE0-D3(BJ)": 57.5, "r²SCAN-D4": 53.1, "LC-ωPBE-D3(BJ)": 60.6, "CCSD(T)": 59.1, "ωB97M-V in C-PCM": 45.9}, {"member": "H₂O₂, as an oxidant", "note": "Oxidation in several steps.", "ωB97M-V": 75.6, "PBE0-D3(BJ)": 70.2, "LC-ωPBE-D3(BJ)": 91.0, "CCSD(T)": 89.5, "ωB97M-V in C-PCM": 85.2}, {"member": "peracetic acid, as an oxidant", "note": "Oxidation in several steps. Its record lists a doubt.", "ωB97M-V": 72.7, "PBE0-D3(BJ)": 63.5, "r²SCAN-D4": 48.6, "LC-ωPBE-D3(BJ)": 77.6, "ωB97M-V in C-PCM": 85.1}]}, {"quantity": "the path's highest free energy above the separate reactants at 25 °C, in kJ/mol", "methods_and_checks": ["Each cluster is a free molecule, whose name gives the bond that breaks after a dash, or as atoms 1 and 2 of its SMILES, and one step's rate isn't a film's etch rate. The functionals' values are def2-TZVPD single points by PySCF 2.15.1, in SMD water unless another continuum is named, on B3LYP-D4's structures, which a learned potential proposed, and with B3LYP-D4's vibrations. Any CCSD(T) is Psi4 1.11's DLPNO, with MP2's correction to the basis limit and ωB97M-V's solvation. The separate reactants are the cluster alone, and the etchant with its waters, each at 1 mol/L but for water, which is pure. Every method's barrier is along the path whose top is the lowest found by ωB97M-V, though it may start from a minimum beside that path, and every method's highest free energy is on that same path, which needn't be the lowest by the other methods. These calculations missed their check against measurements. ωB97M-V's barriers are 13 kJ/mol (17%) off on average for molecules in water, and order 49 of 53 clearly different pairs rightly, but its differences are about as far off as the measured ones are large. Against films' etch rates it's 27 kJ/mol (30%) off for Si, Ge and their compounds, and 44 (54%) too low for metals' oxides. It orders only 24 of 35 clear pairs of films rightly, and wrongly makes nitride faster than silica in dilute HF, and Ge slower than Si in H₂O₂.", {"for": ["OH⁻"], "about": "Water's own path also runs in such a bath, so a barrier above water's doesn't mean that this etchant slows the step."}, {"for": ["H₂O₂, as an oxidant", "peracetic acid, as an oxidant"], "about": "In our oxidations by peroxides, ωB97M-V is on average 14 kJ/mol (about 12% of the barrier) above CCSD(T) at 100 highest saddles whose O–O is over 1.7 Å, by up to 49, but on average level with it at 292 shorter ones. So a barrier with a long O–O is probably too high, and its choice between two mechanisms with unlike O–O lengths is unreliable."}, {"for": ["H₂O₂, as an oxidant", "peracetic acid, as an oxidant"], "about": "The products' complex is the lowest oxidised form that was found, which may lie further steps beyond the last saddle."}], "members": [{"member": "water", "ωB97M-V": 56.0, "PBE0-D3(BJ)": 55.8, "r²SCAN-D4": 43.6, "LC-ωPBE-D3(BJ)": 74.9, "CCSD(T)": 65.3, "ωB97M-V in C-PCM": 59.0}, {"member": "OH⁻", "ωB97M-V": 37.1, "PBE0-D3(BJ)": 40.5, "r²SCAN-D4": 34.9, "LC-ωPBE-D3(BJ)": 43.7, "CCSD(T)": 41.5, "ωB97M-V in C-PCM": 30.0}, {"member": "HF", "ωB97M-V": 55.9, "PBE0-D3(BJ)": 56.5, "r²SCAN-D4": 50.1, "LC-ωPBE-D3(BJ)": 57.1, "CCSD(T)": 71.0, "ωB97M-V in C-PCM": 67.8}, {"member": "F⁻", "ωB97M-V": 35.0, "PBE0-D3(BJ)": 40.1, "r²SCAN-D4": 34.4, "LC-ωPBE-D3(BJ)": 42.2, "CCSD(T)": 41.8, "ωB97M-V in C-PCM": 28.9}, {"member": "HF₂⁻", "ωB97M-V": 51.4, "PBE0-D3(BJ)": 57.5, "r²SCAN-D4": 53.1, "LC-ωPBE-D3(BJ)": 60.6, "CCSD(T)": 59.1, "ωB97M-V in C-PCM": 45.9}, {"member": "H₂O₂, as an oxidant", "ωB97M-V": 75.6, "PBE0-D3(BJ)": 70.2, "LC-ωPBE-D3(BJ)": 91.0, "CCSD(T)": 89.5, "ωB97M-V in C-PCM": 85.2}, {"member": "peracetic acid, as an oxidant", "ωB97M-V": 72.7, "PBE0-D3(BJ)": 63.5, "r²SCAN-D4": 48.6, "LC-ωPBE-D3(BJ)": 77.6, "ωB97M-V in C-PCM": 85.1}]}, {"quantity": "the free energy of the whole reaction with the neutral reagent, between separate molecules with no explicit water at 25 °C, in kJ/mol", "methods_and_checks": ["Each cluster is a free molecule, whose name gives the bond that breaks after a dash, or as atoms 1 and 2 of its SMILES, and one step's rate isn't a film's etch rate. The functionals' values are def2-TZVPD single points by PySCF 2.15.1, in SMD water unless another continuum is named, on B3LYP-D4's structures, which a learned potential proposed, and with B3LYP-D4's vibrations. Any CCSD(T) is Psi4 1.11's DLPNO, with MP2's correction to the basis limit and ωB97M-V's solvation. The separate reactants are the cluster alone, and the etchant with its waters, each at 1 mol/L but for water, which is pure.", "Against eight measured equilibria, ωB97M-V's net reactions are 28 kJ/mol (109%) too favourable for the four in which HF replaces a borate's OH, and 6 (47%) off on average for the rest.", {"for": ["HF"], "about": "Against the NBS tables (Wagman et al., J. Phys. Chem. Ref. Data 11, Suppl. 2, 1982), ωB97M-V in SMD hydrates a lone HF 14 kJ/mol (43%) too weakly, and a water 4 kJ/mol (16%) too strongly, which by itself makes the side with HF too high."}], "members": [{"member": "water", "ωB97M-V": -97.1, "PBE0-D3(BJ)": -79.7, "r²SCAN-D4": -92.4, "LC-ωPBE-D3(BJ)": -88.8, "CCSD(T)": -92.1, "ωB97M-V in C-PCM": -100.8}, {"member": "HF", "ωB97M-V": -130.9, "PBE0-D3(BJ)": -111.8, "r²SCAN-D4": -127.7, "LC-ωPBE-D3(BJ)": -121.6, "CCSD(T)": -126.3, "ωB97M-V in C-PCM": -132.2}, {"member": "H₂O₂, as an oxidant", "ωB97M-V": -458.2, "PBE0-D3(BJ)": -435.7, "r²SCAN-D4": -450.5, "LC-ωPBE-D3(BJ)": -452.5, "CCSD(T)": -470.6, "ωB97M-V in C-PCM": -451.0}, {"member": "peracetic acid, as an oxidant", "ωB97M-V": -461.5, "PBE0-D3(BJ)": -436.7, "r²SCAN-D4": -444.3, "LC-ωPBE-D3(BJ)": -456.9, "CCSD(T)": -471.2, "ωB97M-V in C-PCM": -452.4}], "agreement": {"margin": 4.0, "all methods": {"on_each_member's_sign": {"agree": 4, "disagree": 0}, "on_each_pair's_order": {"agree": 5, "disagree": 1}}, "PBE0-D3(BJ) against ωB97M-V": {"on_each_member's_sign": {"agree": 4, "disagree": 0}, "on_each_pair's_order": {"agree": 5, "disagree": 0, "too_close_to_tell": 1}, "mean_difference": 21.0, "mean_absolute_difference_as_percent_of_the_mean_size": 7.3, "mean_absolute_difference_in_changes_between_members_as_percent_of_their_mean_size": 1.8}, "r²SCAN-D4 against ωB97M-V": {"on_each_member's_sign": {"agree": 4, "disagree": 0}, "on_each_pair's_order": {"agree": 5, "disagree": 0, "too_close_to_tell": 1}, "mean_difference": 8.2, "mean_absolute_difference_as_percent_of_the_mean_size": 2.9, "mean_absolute_difference_in_changes_between_members_as_percent_of_their_mean_size": 3.2}, "LC-ωPBE-D3(BJ) against ωB97M-V": {"on_each_member's_sign": {"agree": 4, "disagree": 0}, "on_each_pair's_order": {"agree": 5, "disagree": 0, "too_close_to_tell": 1}, "mean_difference": 6.98, "mean_absolute_difference_as_percent_of_the_mean_size": 2.4, "mean_absolute_difference_in_changes_between_members_as_percent_of_their_mean_size": 1.2}, "CCSD(T) against ωB97M-V": {"on_each_member's_sign": {"agree": 4, "disagree": 0}, "on_each_pair's_order": {"agree": 5, "disagree": 0, "too_close_to_tell": 1}, "mean_difference": -3.13, "mean_absolute_difference_as_percent_of_the_mean_size": 2.8, "mean_absolute_difference_in_changes_between_members_as_percent_of_their_mean_size": 4.7}, "ωB97M-V in C-PCM against ωB97M-V": {"on_each_member's_sign": {"agree": 4, "disagree": 0}, "on_each_pair's_order": {"agree": 5, "disagree": 0, "too_close_to_tell": 1}, "mean_difference": 2.83, "mean_absolute_difference_as_percent_of_the_mean_size": 1.9, "mean_absolute_difference_in_changes_between_members_as_percent_of_their_mean_size": 3.3}}}]}